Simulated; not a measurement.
{"formula": "Sr2CrTaO6", "space_group": "Fm-3m", "property": "lattice thermal conductivity", "of": {"temperature_K": 300}, "method": {"name": "harmonic phonons by finite displacements in r²SCAN+U", "program": "Our DFT code for the forces and phonopy 4.13 for the interpolation, with our own scripts for the force constants and sums", "known_error": "In our tests of r²SCAN, 11 of 136 crystals with a measured structure had an imaginary mode, and in 7 crystals whose lowest mode was at 20i to 73i cm⁻¹, VASP's lay within 9 cm⁻¹ of it."}, "notes": ["Its magnetic state has less symmetry than its space group, as has any distortion that comes with it, which can split modes, and where it makes two kinds of one named point, the softer is listed.", "The values leave out spin–orbit coupling.", "The remaining notes are on the crystal's structure and ground state.", "In our tests on oxides, the gap in r²SCAN with a U missed measured ones by 0.5 eV on average, and was about as often too wide as too narrow.", "r²SCAN+U can choose the wrong magnetic order, or give one to a crystal that really has none."], "caution": "Some of these results are doubtful; see the notes after them.", "structure": {"cell": {"a": 7.895}, "sites": [["Sr", "8c", 0.25, 0.25, 0.25], ["Cr", "4a", 0, 0, 0], ["Ta", "4b", 0.5, 0.5, 0.5], ["O", "24e", 0.25, 0, 0]], "relaxed_in": "r²SCAN+U (U = 1 eV on Cr)", "starting_structure": "a calculated one from the Materials Project"}, "values": {"conductivity_W_per_m_K": null}, "ground_state": {"method": "r²SCAN+U", "program": "our DFT code", "energy_above_hull_meV_per_atom": 0, "magnetic_order": "antiferromagnetic"}, "notes_on_the_results": {"notes": ["No conductivity was calculated, since the Boltzmann equation needs every phonon to be real.", "There are imaginary modes at 3 of the 4 wavevectors that were calculated. The lowest calculated mode is 92i cm⁻¹ at Γ. It has 100% of its kinetic energy on O. O moves furthest. So the crystal would distort at 0 K, unless zero-point motion prevents it. Heat can make such a structure stable, which harmonic phonons can't show."]}, "run_times": {"this_property": ["Our DFT code, r²SCAN+U single point (20 atoms, 64 k-points, spin-polarised): 22 s on 4 vCPUs (AMD EPYC).", "Our DFT code, r²SCAN+U single point, 29 runs (spin-polarised): from 11 s (20 atoms, 64 k-points) to 32 s (40 atoms, 32 k-points) on 16 vCPUs (AMD EPYC), summing to 11 min.", "Our DFT code, PBEsol+U single point, 2 runs (20 atoms, spin-polarised): 9 s (36 k-points) and 14 s (150 k-points) on 4 vCPUs (AMD EPYC).", "Our DFT code, PBEsol+U relaxation (20 atoms, 36 k-points, spin-polarised, 5 steps): 13 s on 4 vCPUs (AMD EPYC).", "Our DFT code, PBEsol+U single point with band energies (20 atoms, 150 k-points, bands at 50 k-points, spin-polarised): 13 s on 16 vCPUs (AMD EPYC).", "Our DFT code, PBEsol+U single point with band energies (20 atoms, 150 k-points, bands at 16 k-points, spin-polarised): 18 s on 4 vCPUs (AMD EPYC).", "Our DFT code, PBEsol+U DFPT permittivity and Born charges with their ground state (20 atoms, 64 k-points, 240-point k-mesh for the field's response in a reduced basis, spin-polarised): 5.5 min on 16 vCPUs (AMD EPYC).", "phonopy, phonon spectrum and thermal properties from given force constants (10 atoms): 3 s on 4 vCPUs (AMD EPYC).", "phonopy, phonon density of states from given force constants (10 atoms): 2 s on 4 vCPUs (AMD EPYC).", "Together these used 4.5 vCPU-hours."]}}